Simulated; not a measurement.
{"formula": "Cs2AgSbCl6", "space_group": "Fm-3m", "property": "relaxed structure and ground state", "method": {"name": "BEEF-vdW", "program": "VASP 6.6.1", "in_general": "The crystal is relaxed with density functional theory in VASP, a plane-wave PAW code, using BEEF-vdW, a nonlocal van der Waals functional that was trained on molecules, solids and surfaces, with spin. DFT starts from a learned potential's guess (PET-MAD or PET-OMat) where that lies near the starting structure, and from the starting structure too where the guess goes far. A few collinear magnetic orders are tried wherever a moment survives, and the relaxation keeps the starting symmetry unless such an order lowers it. All this is at 0 K, for perfectly ordered crystals, without zero-point energy, spin–orbit coupling or a Hubbard U. VASP gives the energies, forces and stresses, and our own optimiser moves the atoms and the cell, with the stress corrected for the finite cutoff."}, "structure": {"cell": {"a": 10.991}, "sites": [["Cs", "8c", 0.25, 0.25, 0.25], ["Ag", "4a", 0, 0, 0], ["Sb", "4b", 0.5, 0.5, 0.5], ["Cl", "24e", 0.255, 0, 0]], "relaxed_in": "BEEF-vdW", "starting_structure": "a measured one from the Crystallography Open Database", "before_relaxation": {"space_group": "Fm-3m", "cell": {"a": 10.664}, "sites": [["Cs", "8c", 0.25, 0.25, 0.25], ["Ag", "4a", 0, 0, 0], ["Sb", "4b", 0.5, 0.5, 0.5], ["Cl", "24e", 0.2537, 0, 0]]}}, "values": {"volume_Å3_per_atom": 33.19, "density_g_per_cm3": 3.54, "formation_energy_eV_per_atom": -1.464, "band_gap_eV": 1.66, "least_direct_gap_eV": 2.52, "magnetic_order": "none"}, "measured": ["Measured at 213 K: a = 10.664 Å (Tran et al., Materials Horizons, 2017; COD 1546185). The relaxed volume is 9.5% larger. In the measured cell, the relaxed fractional coordinates put every atom within 0.02 Å of its measured place."], "notes_on_the_results": {"notes": ["Relaxed Cs₂AgSbCl₆: space group Fm-3m, 10 atoms in the primitive cell, 33.19 Å³ per atom, 3.54 g/cm³", "Neighbours: Cs has 12 Cl at 3.89 Å [CsCl₁₂ cuboctahedron]. Ag has 6 Cl at 2.80 Å [AgCl₆ octahedron]. Sb has 6 Cl at 2.69 Å [SbCl₆ octahedron]. Cl has 1 Sb at 2.69 Å, 1 Ag at 2.80 Å (Sb–Cl–Ag 180°) and 4 Cs at 3.89 Å.", "Formation energy: −1.464 eV per atom, from bcc Cs (space group Im-3m), fcc Ag (space group Fm-3m), rhombohedral Sb (space group R-3m) and Cl₂ molecules.", "Magnetism: no moments survive from a start with parallel spins.", "Band gap (BEEF-vdW): 1.66 eV, indirect, from X to L. The least direct gap is 2.52 eV, at a point near k = (0.75, 0.5, 0.25). Here k is in the reciprocal axes of the conventional cell."]}, "run_times": {"this_calculation": ["VASP, BEEF-vdW single point, 2 runs (10 atoms): 37 s (16 k-points, spin-polarised, light settings) and 46 s (4×4×4 k-mesh) on 16 vCPUs (Intel Xeon).", "The learned potential PET-OMat, finite-difference Hessian to precondition DFT's relaxation (10 atoms): 9 s on 4 vCPUs (Intel Xeon).", "VASP, BEEF-vdW relaxation (10 atoms, 16 k-points, 3 steps): 2.4 min on 16 vCPUs (AMD EPYC).", "VASP, BEEF-vdW single point with band energies (10 atoms, 3×3×3 k-mesh, bands at 49 k-points): 98 s on 16 vCPUs (Intel Xeon).", "Together these used 87 vCPU-minutes."]}}